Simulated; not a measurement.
{"series": "on hydroxylated α-Al₂O₃(0001), with 15.3 bridging OH per nm²: MoCl₅ loses one Cl after another, the first as it arrives from the gas", "what_changes": "the number of ligands already lost", "about": "These values are gathered from the members' own records, and the series may have further members that aren't given here. A pair of members is compared in the methods that have both. The methods disagree on it if two put it in opposite orders, each by more than any stated margin, and it's otherwise too close to tell if one is within that margin. Signs are counted likewise. A percentage is null where the mean size is within the margin. Agreement between methods doesn't show that they're right.", "quantities": [{"quantity": "the barrier from the lowest earlier minimum on the surface to the saddle, in eV", "methods_and_checks": ["Plane-wave PAW DFT on slabs in the DFT code, with no zero-point terms. A learned potential proposed the structures, r²SCAN+rVV10 converged them, and any other method is a single point on those. This sort of step missed our check against measurements. Against 4 measured apparent activation energies, of silanes with silica's OH and of water with Al–CH₃, with zero-point terms added, r²SCAN+rVV10 was off by 0.27 eV on average (31% of their mean size), and too low in 2. On the same structures the error was 0.26 eV (30%) in HSE06-D3(BJ), 0.28 eV (33%) in rev-vdW-DF2, 0.48 eV (56%) in RPBE. Of 5 differences over 0.3 eV between those cases, r²SCAN+rVV10 had the right sign in 3, and was off by 0.45 eV (55%) on average. One reference was measured in supercritical CO₂, and one is our slope through two measured rates. No barrier of a metal precursor, or on a nitride, was checked. As a rough test of energies, one molecule's ligand exchanges in r²SCAN+rVV10 released this share of a whole cycle's measured heat, which includes the film's condensation: 72% for Al₂O₃. RPBE has no dispersion term, so can put a state that dispersion binds, as it does a large adsorbed molecule, far too high. The methods' agreement is therefore also counted without it."], "members": [{"member": "0", "note": "Its own record lists a doubt. Its barrier is out of a deeper well, in which a bond has already changed.", "r²SCAN+rVV10": 0.58, "HSE06-D3(BJ)": 0.53, "rev-vdW-DF2": 0.55, "RPBE": 0.17}, {"member": "1", "note": "Its own record lists a doubt.", "r²SCAN+rVV10": 0.89, "HSE06-D3(BJ)": 1.1, "rev-vdW-DF2": 0.85, "RPBE": 1.28}, {"member": "2", "note": "Its own record lists a doubt. Its path starts with a bond already parted, so its barrier may be only a later part's.", "r²SCAN+rVV10": 0.64, "HSE06-D3(BJ)": 0.61, "rev-vdW-DF2": 0.58, "RPBE": 0.6}], "agreement": {"margin": 0.03, "all methods but RPBE": {"on_each_member's_sign": {"agree": 3, "disagree": 0}, "on_each_pair's_order": {"agree": 2, "disagree": 0, "too_close_to_tell": 1}}, "all methods": {"on_each_member's_sign": {"agree": 3, "disagree": 0}, "on_each_pair's_order": {"agree": 2, "disagree": 0, "too_close_to_tell": 1}}, "HSE06-D3(BJ) against r²SCAN+rVV10": {"on_each_member's_sign": {"agree": 3, "disagree": 0}, "on_each_pair's_order": {"agree": 3, "disagree": 0}, "mean_difference": 0.0433, "mean_absolute_difference_as_percent_of_the_mean_size": 13.7, "mean_absolute_difference_in_changes_between_members_as_percent_of_their_mean_size": 83.9}, "rev-vdW-DF2 against r²SCAN+rVV10": {"on_each_member's_sign": {"agree": 3, "disagree": 0}, "on_each_pair's_order": {"agree": 2, "disagree": 0, "too_close_to_tell": 1}, "mean_difference": -0.0433, "mean_absolute_difference_as_percent_of_the_mean_size": 6.2, "mean_absolute_difference_in_changes_between_members_as_percent_of_their_mean_size": 9.7}, "RPBE against r²SCAN+rVV10": {"on_each_member's_sign": {"agree": 3, "disagree": 0}, "on_each_pair's_order": {"agree": 3, "disagree": 0}, "mean_difference": -0.02, "mean_absolute_difference_as_percent_of_the_mean_size": 39.8, "mean_absolute_difference_in_changes_between_members_as_percent_of_their_mean_size": 258.1}}}, {"quantity": "the largest rise on the whole way from the reactants to the products, any desorption included, in eV", "methods_and_checks": ["Plane-wave PAW DFT on slabs in the DFT code, with no zero-point terms. A learned potential proposed the structures, r²SCAN+rVV10 converged them, and any other method is a single point on those. This sort of step missed our check against measurements. Against 4 measured apparent activation energies, of silanes with silica's OH and of water with Al–CH₃, with zero-point terms added, r²SCAN+rVV10 was off by 0.27 eV on average (31% of their mean size), and too low in 2. On the same structures the error was 0.26 eV (30%) in HSE06-D3(BJ), 0.28 eV (33%) in rev-vdW-DF2, 0.48 eV (56%) in RPBE. Of 5 differences over 0.3 eV between those cases, r²SCAN+rVV10 had the right sign in 3, and was off by 0.45 eV (55%) on average. One reference was measured in supercritical CO₂, and one is our slope through two measured rates. No barrier of a metal precursor, or on a nitride, was checked. As a rough test of energies, one molecule's ligand exchanges in r²SCAN+rVV10 released this share of a whole cycle's measured heat, which includes the film's condensation: 72% for Al₂O₃. RPBE has no dispersion term, so can put a state that dispersion binds, as it does a large adsorbed molecule, far too high. The methods' agreement is therefore also counted without it."], "members": [{"member": "0", "note": "Its own record lists a doubt. Its barrier is out of a deeper well, in which a bond has already changed.", "r²SCAN+rVV10": 0.77, "HSE06-D3(BJ)": 0.67, "rev-vdW-DF2": 0.75, "RPBE": 0.17}, {"member": "1", "note": "Its own record lists a doubt.", "r²SCAN+rVV10": 0.89, "HSE06-D3(BJ)": 1.1, "rev-vdW-DF2": 0.85, "RPBE": 1.28}, {"member": "2", "note": "Its own record lists a doubt. Its path starts with a bond already parted, so its barrier may be only a later part's.", "r²SCAN+rVV10": 1.11, "HSE06-D3(BJ)": 1.03, "rev-vdW-DF2": 1.01, "RPBE": 0.6}], "agreement": {"margin": 0.03, "all methods but RPBE": {"on_each_member's_sign": {"agree": 3, "disagree": 0}, "on_each_pair's_order": {"agree": 2, "disagree": 1}}, "all methods": {"on_each_member's_sign": {"agree": 3, "disagree": 0}, "on_each_pair's_order": {"agree": 2, "disagree": 1}}, "HSE06-D3(BJ) against r²SCAN+rVV10": {"on_each_member's_sign": {"agree": 3, "disagree": 0}, "on_each_pair's_order": {"agree": 2, "disagree": 1}, "mean_difference": 0.01, "mean_absolute_difference_as_percent_of_the_mean_size": 14.1, "mean_absolute_difference_in_changes_between_members_as_percent_of_their_mean_size": 91.2}, "rev-vdW-DF2 against r²SCAN+rVV10": {"on_each_member's_sign": {"agree": 3, "disagree": 0}, "on_each_pair's_order": {"agree": 3, "disagree": 0}, "mean_difference": -0.0533, "mean_absolute_difference_as_percent_of_the_mean_size": 5.8, "mean_absolute_difference_in_changes_between_members_as_percent_of_their_mean_size": 23.5}, "RPBE against r²SCAN+rVV10": {"on_each_member's_sign": {"agree": 3, "disagree": 0}, "on_each_pair's_order": {"agree": 2, "disagree": 1}, "mean_difference": -0.24, "mean_absolute_difference_as_percent_of_the_mean_size": 54.2, "mean_absolute_difference_in_changes_between_members_as_percent_of_their_mean_size": 291.2}}}, {"quantity": "the reaction energy, in eV", "methods_and_checks": ["Plane-wave PAW DFT on slabs in the DFT code, with no zero-point terms. A learned potential proposed the structures, r²SCAN+rVV10 converged them, and any other method is a single point on those. This sort of step missed our check against measurements. Against 4 measured apparent activation energies, of silanes with silica's OH and of water with Al–CH₃, with zero-point terms added, r²SCAN+rVV10 was off by 0.27 eV on average (31% of their mean size), and too low in 2. On the same structures the error was 0.26 eV (30%) in HSE06-D3(BJ), 0.28 eV (33%) in rev-vdW-DF2, 0.48 eV (56%) in RPBE. Of 5 differences over 0.3 eV between those cases, r²SCAN+rVV10 had the right sign in 3, and was off by 0.45 eV (55%) on average. One reference was measured in supercritical CO₂, and one is our slope through two measured rates. No barrier of a metal precursor, or on a nitride, was checked. As a rough test of energies, one molecule's ligand exchanges in r²SCAN+rVV10 released this share of a whole cycle's measured heat, which includes the film's condensation: 72% for Al₂O₃. RPBE has no dispersion term, so can put a state that dispersion binds, as it does a large adsorbed molecule, far too high. The methods' agreement is therefore also counted without it."], "members": [{"member": "0", "note": "Its own record lists a doubt. Its barrier is out of a deeper well, in which a bond has already changed.", "r²SCAN+rVV10": -1.25, "HSE06-D3(BJ)": -1.66, "rev-vdW-DF2": -1.14, "RPBE": -0.39}, {"member": "1", "note": "Its own record lists a doubt.", "r²SCAN+rVV10": 0.37, "HSE06-D3(BJ)": 0.56, "rev-vdW-DF2": 0.33, "RPBE": 0.36}, {"member": "2", "note": "Its own record lists a doubt. Its path starts with a bond already parted, so its barrier may be only a later part's.", "r²SCAN+rVV10": 1.03, "HSE06-D3(BJ)": 0.97, "rev-vdW-DF2": 0.92, "RPBE": 0.36}], "agreement": {"margin": 0.03, "all methods but RPBE": {"on_each_member's_sign": {"agree": 3, "disagree": 0}, "on_each_pair's_order": {"agree": 3, "disagree": 0}}, "all methods": {"on_each_member's_sign": {"agree": 3, "disagree": 0}, "on_each_pair's_order": {"agree": 2, "disagree": 0, "too_close_to_tell": 1}}, "HSE06-D3(BJ) against r²SCAN+rVV10": {"on_each_member's_sign": {"agree": 3, "disagree": 0}, "on_each_pair's_order": {"agree": 3, "disagree": 0}, "mean_difference": -0.0933, "mean_absolute_difference_as_percent_of_the_mean_size": 24.9, "mean_absolute_difference_in_changes_between_members_as_percent_of_their_mean_size": 26.3}, "rev-vdW-DF2 against r²SCAN+rVV10": {"on_each_member's_sign": {"agree": 3, "disagree": 0}, "on_each_pair's_order": {"agree": 3, "disagree": 0}, "mean_difference": -0.0133, "mean_absolute_difference_as_percent_of_the_mean_size": 9.8, "mean_absolute_difference_in_changes_between_members_as_percent_of_their_mean_size": 9.6}, "RPBE against r²SCAN+rVV10": {"on_each_member's_sign": {"agree": 3, "disagree": 0}, "on_each_pair's_order": {"agree": 2, "disagree": 0, "too_close_to_tell": 1}, "mean_difference": 0.06, "mean_absolute_difference_as_percent_of_the_mean_size": 58.1, "mean_absolute_difference_in_changes_between_members_as_percent_of_their_mean_size": 67.1}}}]}